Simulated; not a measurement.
{"formula": "K4CrCl6", "space_group": "P4/mnc", "property": "magnetic ordering temperature, exchange couplings and magnons", "method": {"name": "r²SCAN+U+rVV10 (U = 1 eV on Cr) fit to collinear orders' energies, with a classical Monte Carlo", "program": "The DFT code and UppASD 6.0.2", "known_error": "On oxides and fluorides with a U it was mostly too low, and came within a quarter of the measured ordering temperature for 7 of 9 in our first test but only 1 of 11 in a second, where it gave 0.1 to 2 times the measured one, and it was far too high for a ferromagnetic iodide."}, "notes": ["These values belong to the calculated collinear order, which may well not be the real one, and another order would have others.", "The couplings are from the energies of collinear orders, with the relaxed crystal held. 12 runs were made, in cells of up to 44 atoms. The k-meshes have 8 to 27 points.", "The model leaves out anisotropy, which can hold a collinear order against a small gain.", "The Curie–Weiss temperature is much rougher than an ordering temperature, and can have the wrong sign where couplings compete.", "A coupling's neighbours are the number of such pairs that an atom of its first site has, on average.", "With the same couplings, quantum spins S would have mean-field and Curie–Weiss temperatures (S + 1)/S times as large as these classical ones.", "With a U the couplings and magnons may still be too strong. Classical spins order too low, which can hide that in the temperature.", "The remaining notes are on the crystal's structure and ground state.", "In our tests on five chlorides and bromides, the gap in r²SCAN with a U was up to 1.5 eV too narrow.", "r²SCAN+U+rVV10 can choose the wrong magnetic order, or give one to a crystal that really has none."], "caution": "Some of these results are doubtful; see the notes after them.", "values": {"neel_temperature_K": null, "mean_field_temperature_K": null, "curie_weiss_temperature_K": -1.6, "model_keeps_the_order": false, "magnon_bandwidth_meV": null, "mean_spins_with_what_they_induce_μB": {"Cr": 4.0}, "chief_couplings": [{"pair": "Cr–Cr", "distance_Å": 7.24, "neighbours": 8, "spins": "opposed", "J_meV": -0.02}, {"pair": "Cr–Cr", "distance_Å": 8.28, "neighbours": 4, "spins": "parallel", "J_meV": 0.0}, {"pair": "Cr–Cr", "distance_Å": 8.51, "neighbours": 2, "spins": "parallel", "J_meV": -0.13}]}, "structure": {"cell": {"a": 8.281, "c": 8.511}, "sites": [["K", "8g", 0.1578, 0.6578, 0.25], ["Cr", "2a", 0, 0, 0], ["Cl", "4e", 0, 0, 0.2787], ["Cl", "8h", 0.1111, 0.3024, 0]], "relaxed_in": "r²SCAN+U+rVV10 (U = 1 eV on Cr)", "starting_structure": "a calculated one from the Alexandria database"}, "ground_state": {"method": "r²SCAN+U+rVV10", "program": "dft", "energy_above_hull_meV_per_atom": 18, "magnetic_order": "antiferromagnetic", "kind_of_order_is_decided_in_this_method": false}, "notes_on_the_results": {"notes": ["They are fitted to E = −Σ J e·e over pairs of unit vectors, so a positive J favours parallel spins. There are 3 couplings, out to 8.5 Å, which take in those of longer bonds. The fit misses the energies by 0.00 meV per spin, where those energies span 0.35 meV per spin. One of the orders lies 0.21 meV per spin below the calculated order.", "All of one atom's couplings add up to: Cr −0.13 meV. In such a sum each counts as positive where it favours this order. In the model, parallel spins lie 0.15 meV per spin above this order, with the structure held.", "Cooled in UppASD, the model ends in a spiral or canted state, 0.21 meV per spin below this order. In that state the Cr–Cr pairs at 7.24 Å that are opposed in this order have a mean cosine of 0.00, and the Cr–Cr pairs at 8.51 Å that are parallel in this order have a mean cosine of −1.00.", "In a classical Monte Carlo (UppASD) the cooled state orders at 0.31 K, against 1.1 K in mean field. Since that state isn't the collinear order that was calculated, neither of its temperatures is given as a value. The order's stiffness depends on distant couplings, which stand in for all longer ones, so the Monte Carlo's figure is rough.", "The remaining notes are on the crystal's structure and ground state.", "The magnetic order is undecided, since the lowest states are too close to rank with confidence. The spins lie 7.2 Å or more apart and hardly couple, so they would be paramagnetic at all but the lowest temperatures.", "The gap depends on the order: in r²SCAN+U+rVV10 and on the same k-points, another state, with a net moment of 4.0 μB per formula unit, has a gap that is 0.08 eV narrower."]}, "run_times": {"this_property": ["r²SCAN+U+rVV10 single point, 11 runs (spin-polarised): from 8 s (44 atoms, 2×2×2 k-mesh) to 27 s (44 atoms, 8 k-points) on 16 vCPUs, summing to 2.7 min.", "r²SCAN+U+rVV10 single point (22 atoms, 3×3×3 k-mesh, spin-polarised): 38 s on 4 vCPUs (Intel Xeon).", "UppASD, classical Heisenberg Monte Carlo temperature scan with the model's ground state (2 spins and 14 couplings per cell, supercells of some thousands of spins): 47 s on 16 vCPUs (AMD EPYC).", "Together these used 59 vCPU-minutes."]}}